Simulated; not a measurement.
{"formula": "ZnP2", "space_group": "P2_1/c", "property": "elastic stiffness", "method": {"name": "r²SCAN, from the stresses under strains of about 1% with the atoms relaxed, at 0 K", "program": "dft", "known_error": "In our tests of r²SCAN on semiconductors and insulators without moments, the bulk modulus was typically 6% from the measured one (167 crystals), and the shear modulus 4%, mostly too high (57)."}, "notes": ["The constants are the independent ones, in Voigt's notation, with x along a and y in the plane of a and b.", "The first three moduli are a polycrystal's, as Hill's means of Reuss's and Voigt's bounds, and they give the sound speeds and the Debye temperature. The hydrostatic bulk modulus is a single crystal's, in the limit of zero pressure. The minimum conductivity is Cahill's estimate of what vibrations alone would carry in the same solid fully disordered, at high temperature, and isn't the crystal's.", "An elastically stable crystal can still have unstable vibrations."], "values": {"bulk_modulus_GPa": 75.5, "shear_modulus_GPa": 47.1, "young_modulus_GPa": 117, "poisson_ratio": 0.24, "elastically_stable": true, "elastic_constants_GPa": {"C11": 131, "C12": 56.0, "C13": 47.0, "C22": 141, "C23": 25.4, "C33": 152, "C44": 34.0, "C55": 54.0, "C66": 57.8, "C15": -5.7, "C25": 7.2, "C35": 1.7, "C46": 5.7}, "density_g_per_cm3": 3.59, "hydrostatic_bulk_modulus_GPa": 75.5, "bulk_modulus_bounds_GPa": [75.5, 75.6], "shear_modulus_bounds_GPa": [45.4, 48.8], "universal_anisotropy_index": 0.38, "bulk_over_shear_modulus": 1.6, "young_moduli_along_x_y_z_GPa": [98.4, 115, 134], "linear_compressibilities_along_x_y_z_per_TPa": [3.94, 4.73, 4.58], "longitudinal_sound_speed_km_per_s": 6.21, "transverse_sound_speed_km_per_s": 3.62, "mean_sound_speed_km_per_s": 4.02, "debye_temperature_K": 443, "minimum_lattice_thermal_conductivity_W_per_m_K": 1.0}, "measured": ["Measured: Debye temperature 288 K (β, monoclinic).", "Measured: bulk modulus 64.5 GPa (single crystal, ultrasonic velocities).", "Measured: density 3.55 g/cm³ (β, monoclinic).", "Measured on ZnP2 (P41212): shear modulus 39.3 GPa (single crystal, ultrasonic velocities).", "Measured on ZnP2 (P43212): shear modulus 39.3 GPa (by ultrasound, on a single crystal)."], "structure": {"cell": {"a": 8.811, "b": 7.264, "c": 7.534, "beta": 102.35}, "sites": [["Zn", "4e", 0.082, 0.2472, 0.3945], ["Zn", "4e", 0.3923, 0.5962, 0.2244], ["P", "4e", 0.0766, 0.7439, 0.8949], ["P", "4e", 0.2351, 0.5191, 0.4401], ["P", "4e", 0.242, 0.5157, 0.9283], ["P", "4e", 0.3756, 0.573, 0.7166]], "relaxed_in": "r²SCAN", "starting_structure": "a calculated one from the Materials Project"}, "ground_state": {"method": "r²SCAN", "program": "dft", "energy_above_hull_meV_per_atom": 0, "magnetic_order": "none"}, "notes_on_the_results": {"notes": ["The remaining notes are on the crystal's structure and ground state.", "At its size, the gap in r²SCAN is typically 20 to 40% too narrow, by our tests, and can be under half the real one."]}, "run_times": {"this_property": ["r²SCAN relaxation in a fixed cell for the elastic constants, 9 runs (24 atoms, 120 k-points): from 15 s (1 step) to 3.7 min (5 steps) on 16 vCPUs, summing to 17 min."]}}